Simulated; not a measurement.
{"formula": "RbTl2Ni2F7", "space_group": "I4/mmm", "property": "magnetic ground state among collinear orders", "method": {"name": "r²SCAN+U (U = 2.4 eV on Ni)", "program": "dft", "known_error": "On oxides and halides with a U in our tests, it told rightly whether a magnet has a net moment or is an antiferromagnet in 158 of 184, missed measured ordered moments by 0.3 μB on average, and gave an order to 10 of 11 that really have none. Its competing phases and elements may have used any of our builds. Put on one zero, their energies agreed within 0.13 meV per atom in nine of ten, but about one magnetic run in fifty ended in another state."}, "notes": ["The moments are spins alone, and a site's is that within a sphere whose radius is about 0.4 of its atom's shortest bond.", "A label such as F2 counts that element's sites, in the structure's order.", "The values with spin–orbit coupling rest on a further run, with no atom moved and the spins started along c. All the others leave it out.", "In our tests on five chlorides and bromides, the gap in r²SCAN with a U was up to 1.5 eV too narrow. We have tested no fluoride, whose gap may be several eV too narrow.", "With spin–orbit coupling a gap in r²SCAN+U is usually too narrow, so it needn't be nearer the real one than the gap without."], "caution": "Some of these results are doubtful; see the notes after them.", "structure": {"cell": {"a": 4.058, "c": 22.233}, "sites": [["Rb", "2a", 0, 0, 0], ["Tl", "4e", 0, 0, 0.1857], ["Ni", "4e", 0, 0, 0.4081], ["F", "2b", 0, 0, 0.5], ["F", "4e", 0, 0, 0.3193], ["F", "8g", 0, 0.5, 0.0924]], "relaxed_in": "r²SCAN+U (U = 2.4 eV on Ni)", "starting_structure": "a calculated one from the Alexandria database"}, "values": {"magnetic_order": "antiferromagnetic", "kind_of_order_is_decided_in_this_method": true, "net_moment_μB_per_formula_unit": 0.0, "site_moments_μB": {"Ni": [1.73, -1.73], "F2": [0.03, -0.03]}, "with_spin_orbit": {"sizes_of_spin_moments_μB": {"Ni": 1.73}}, "without_it_on_the_same_k_points": {"sizes_of_spin_moments_μB": {"Ni": 1.73}}, "list_of_orders": [{"order": "the ground state's order (spins opposed in all of the Ni–Ni pairs at 4.07 Å, all at 4.10 Å and half at 7.58 Å)", "energy_meV_per_magnetic_atom": -53}, {"order": "spins opposed in all of the Ni–Ni pairs at 4.07 Å, none at 4.10 Å and half at 7.58 Å", "energy_meV_per_magnetic_atom": -45}, {"order": "spins opposed in half of the Ni–Ni pairs at 4.07 Å, all at 4.10 Å and half at 7.58 Å", "energy_meV_per_magnetic_atom": -32}, {"order": "spins opposed in half of the Ni–Ni pairs at 4.07 Å, none at 4.10 Å and half at 7.58 Å", "energy_meV_per_magnetic_atom": -23}, {"order": "parallel spins", "energy_meV_per_magnetic_atom": 0}]}, "ground_state": {"method": "r²SCAN+U", "program": "dft", "energy_above_hull_meV_per_atom": 0}, "notes_on_the_results": {"notes": ["By their coarse meshes of k-points, the list's energies can be several meV off.", "Spins are opposed in all of the Ni–Ni pairs at 4.06 Å and in all at 4.09 Å. The pairs that F bridges at over 140° are Ni–F–Ni at 4.06 Å (179°) and 4.09 Å (180°), all opposed.", "This is the lowest state found from nine collinear starts. The list's distances and energies, per Ni, are from rougher runs with fewer k-points, on the structure relaxed from parallel spins. With the two compared states relaxed and with the full k-points, this state lies 54 meV per Ni below parallel spins. The list leaves out further states, from −9.6 up."]}}